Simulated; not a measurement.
{"formula": "Cs4NpF10", "space_group": "I4/m", "property": "electric field gradients and quadrupole couplings", "method": {"name": "r²SCAN+U (U = 1 eV on Np)", "program": "dft", "known_error": "In our tests on 74 crystals, none a known magnet or with a U, 83 quadrupole couplings lay typically 10% from the measured ones, but small ones can be far off, and in four salts with nearly degenerate d orbitals Fe's Mössbauer splittings were mostly 1.6 to 3 times too large."}, "notes": ["The gradients are for atoms at rest. Vzz is the tensor's principal value of largest size. A coupling is the size of eQVzz/h, for the isotope's tabulated quadrupole moment Q (Stone, IAEA, INDC(NDS)-0833, 2021). A site's number counts its element's sites in the structure's order.", "Spin–orbit coupling is left out, which can move the gradients at and beside Np. In our tests it moved some heavy elements' by next to nothing, and Bi's in Bi₂Se₃ by over half.", "The gradients are those of the magnetic state, whose order, uneven filling of the orbitals or slight distortion can give a site a gradient or an asymmetry that the structure's symmetry forbids. Where it makes a site's atoms differ, the largest is given. An NQR line leaves out the hyperfine field of that order, which would split it.", "The remaining notes are on the crystal's structure and ground state.", "The ground state's moments on neptunium are the spins alone, without the orbital moments that spin–orbit coupling brings. The real moments on neptunium, and their order, may be quite different, or they may vanish.", "r²SCAN+U can choose the wrong magnetic order, or give one to a crystal that really has none."], "caution": "The crystal's structure or ground state is in some doubt; see the notes after the results.", "structure": {"cell": {"a": 10.209, "c": 6.766}, "sites": [["Cs", "8h", 0.1952, 0.4068, 0], ["Np", "2a", 0, 0, 0], ["F", "4d", 0, 0.5, 0.25], ["F", "16i", 0.0824, 0.1484, 0.1811]], "relaxed_in": "r²SCAN+U (U = 1 eV on Np)", "starting_structure": "a calculated one from the Alexandria database"}, "values": {"sites": {"Cs": {"Vzz_1e21_V_per_m2": 8.24, "asymmetry": 0.35, "Vzz_axis": "at right angles to c", "isotope": "133Cs", "quadrupole_coupling_size_MHz": 0.684, "highest_NQR_line_MHz": 0.145}, "Np": {"Vzz_1e21_V_per_m2": null}, "F1": {"Vzz_1e21_V_per_m2": -0.62, "asymmetry": 0.0}, "F2": {"Vzz_1e21_V_per_m2": 9.81, "asymmetry": 0.18}}}, "ground_state": {"method": "r²SCAN+U", "program": "dft", "energy_above_hull_meV_per_atom": 0, "magnetic_order": "ferromagnetic", "kind_of_order_is_decided_in_this_method": false}, "notes_on_the_results": {"notes": ["In 10²¹ V/m², Vzz comes out as +4.53 (asymmetry 0.00) at Np. That isn't given as a value, since the f shell may be partly filled, and this calculation can't be relied on for which of its orbitals are filled.", "The remaining notes are on the crystal's structure and ground state.", "The magnetic order is undecided, since the lowest states are too close to rank with confidence.", "The electrons with a U may settle in several states, and this is the lowest that a search found in this cell."]}, "run_times": {"this_property": ["r²SCAN+U single point with electric field gradients (15 atoms, 108 k-points, spin-polarised): 27 s on 16 vCPUs (Intel Xeon)."]}}